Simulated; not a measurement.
{"formula": "BaZn9Al2", "space_group": "I4_1/amd", "property": "orbital make-up of the electronic states", "method": {"name": "r²SCAN, with Löwdin's projections of the states", "program": "our DFT code", "known_error": "In our tests on 61 crystals, our DFT code and VASP agreed within 0.05 eV on a centre and 1 point on a share nine times in ten, but another choice of orbitals often changes a share by 10 to 60% of itself, and typically moves a centre by 0.1 eV, or by 0.3 for an early metal's d and 0.7 for a metal's p."}, "notes": ["Our DFT code projects the states on free atoms' orbitals, made orthogonal by Löwdin's method, and our own script averages over energy, so counts and shares are approximate.", "A shell's centre is the mean energy of the middle 80% of its filled states, over all its element's atoms, and its marks are the means around their 10% and 90% points. Its count includes its share of the bonds, so a formally empty shell has one too.", "In our tests against measurement (in arXiv:1505.05245 and arXiv:2007.11150), r²SCAN put the d states of Zn and Cd 1.6 to 3.2 eV too high.", "Energies are from the Fermi level, and states are counted down to −17 eV. A shell may have gaps between its marks, so its centre is a mean and needn't be a level. Weight in a distant band can pull a mark far out, and the centre too.", "Densities of states are of both spins, and are converged to about 5%, except beside narrow peaks and in dips. Those at the Fermi level are averaged over about 0.1 eV, so beside a steep edge they take in its tail.", "The empty d shell of Ba is projected on for the shares, and not for the counts.", "The d shell of Ba is wide enough to take in part of the neighbours' states, so its weight at the Fermi level can be too high.", "These states are calculated without spin–orbit coupling, which would split Ba 5p."], "caution": "Some of these results are doubtful; see the notes after them.", "values": {"filled_shells": {"Ba 5p": {"electrons_per_atom": 6.0, "centre_eV": -13.52, "lower_mark_eV": -13.6, "upper_mark_eV": -12.5}, "Zn 3d": {"electrons_per_atom": 10.0, "centre_eV": -7.84, "lower_mark_eV": -8.4, "upper_mark_eV": -7.4}, "Al 3p": {"electrons_per_atom": 3.6, "centre_eV": -3.72, "lower_mark_eV": -8.3, "upper_mark_eV": -1.1}}, "states_at_the_fermi_level_per_eV_per_atom": 0.29, "mean_states_per_eV_per_atom_in_ranges_from_the_fermi_level": {"−1.5 to 0 eV": 0.27, "−0.3 to 0 eV": 0.32, "0 to 0.3 eV": 0.27, "0 to 1.5 eV": 0.29}, "shares_at_the_fermi_level_percent": {"Ba 5d": 16, "Al 3p": 15, "Zn 3d": 2, "the rest": 67}, "states_at_the_fermi_level_per_eV_per_atom_of_its_element": {"Ba 5d": 0.56, "Zn 3d": 0.009, "Al 3p": 0.26}}, "structure": {"origin_choice": 2, "cell": {"a": 10.697, "c": 7.128}, "sites": [["Ba", "4a", 0, 0.75, 0.125], ["Zn", "4b", 0, 0.25, 0.375], ["Zn", "32i", 0.1239, 0.0431, 0.1804], ["Al", "8d", 0, 0, 0.5]], "relaxed_in": "r²SCAN", "starting_structure": "a calculated one from the Alexandria database"}, "ground_state": {"method": "r²SCAN", "program": "our DFT code", "energy_above_hull_meV_per_atom": 44, "magnetic_order": "none"}, "notes_on_the_results": {"notes": ["Within 1.5 eV of the Fermi level the density of states, per eV and atom and averaged over about 0.1 eV, is highest (0.41) at the lower end of that range. Within 1.5 eV of the Fermi level it is lowest (0.19) at −0.70 eV.", "The rest of the states lies in shells that aren't named, such as most elements' outer s, or in no orbital, as between the atoms. At the Fermi level it is so large that the named shells are a poor description. Most metals' empty p shells aren't projected on, so their neighbours' counts and shares take in part of that weight."]}, "run_times": {"this_property": ["Our DFT code, r²SCAN single point with density of states, 2 runs (24 atoms, 6×6×6 k-mesh, 11×11×11 k-mesh for the density of states): 57 to 89 s each on 16 vCPUs.", "Of these, the runs added for the analysis of the shells (methods run: r²SCAN) used 15 vCPU-minutes.", "Of these, the runs added for the analysis of the Fermi level (methods run: r²SCAN) used 24 vCPU-minutes.", "A calculation may also rest on runs that weren't added for it."]}}